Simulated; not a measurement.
{"formula": "Rh2MnPb", "space_group": "Fm-3m", "property": "magnetocrystalline anisotropy and orbital moments", "method": {"name": "r²SCAN with spin–orbit coupling, by second variation with a local stand-in for r²SCAN's exchange–correlation kernel in the spins' response", "program": "dft", "known_error": "We haven't tested its orbital moments against measurements."}, "notes": ["Orbital moments are means over a site's atoms, within atomic spheres, in second variation, and positive where parallel to the atom's spin.", "The finest k-mesh has 729 points, with 48 empty bands and a smearing of 0.1 eV.", "The remaining notes are on the crystal's structure and ground state.", "r²SCAN can give a metal moments that are too large, or that the real one lacks, and can choose the wrong order."], "values": {"anisotropy_constant_MJ_per_m3": null, "spin_magnetisation_T": 0.91, "orbital_moments_μB": {"spins along a": {"Rh": 0.024, "Mn": 0.02}}}, "measured": ["Measured: saturation moment per atom 1.03 μB (saturation magnetisation).", "Measured: saturation moment per atom 1.03 μB (L2_1)."], "structure": {"cell": {"a": 6.357}, "sites": [["Rh", "8c", 0.25, 0.25, 0.25], ["Mn", "4a", 0, 0, 0], ["Pb", "4b", 0.5, 0.5, 0.5]], "relaxed_in": "r²SCAN", "starting_structure": "a measured one from the Crystallography Open Database"}, "ground_state": {"method": "r²SCAN", "program": "dft", "energy_above_hull_meV_per_atom": 4, "magnetic_order": "ferromagnetic"}, "notes_on_the_results": {"notes": ["Spin–orbit coupling is added to the collinear state by second variation. In r²SCAN the spin moments within atomic spheres are Rh 0.48, Mn 4.07 μB.", "The crystal and its order are cubic, so to second order in the coupling no direction is favoured. The fourth-order constant that is left isn't calculated. In a metal it is usually some hundredths of a MJ/m³, but can be much more where an atom has a large orbital moment."]}, "run_times": {"this_property": ["r²SCAN single point with force-theorem magnetic anisotropy (4 atoms, 9×9×9 k-mesh, spin-polarised): 20 s on 4 vCPUs (AMD EPYC)."]}}